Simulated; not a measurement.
{"formula": "Fr2MgSe2", "space_group": "Ibam", "property": "spin–orbit splittings at the band edges", "method": {"name": "r²SCAN with spin–orbit coupling", "program": "dft", "known_error": "In our tests on 11 semiconductors with no atom heavier than tellurium, r²SCAN's split-off energies were typically 5% under the measured ones (in Carrier and Wei, arXiv:cond-mat/0403409), while its gaps are usually too narrow, and its spin splittings have had only one test against measurement (Sakano et al., arXiv:1205.3005)."}, "notes": ["The bands, and so the gap, were made self-consistent with spin–orbit coupling, with no atom moved.", "The crystal has an inversion, which with time reversal keeps every level twofold, so no band's spins are split.", "Coordinates of k are in the reciprocal axes of the conventional cell.", "The remaining notes are on the crystal's structure and ground state.", "Nearly all the compounds of Fr from which the hull is built are copies of like elements' compounds, so a missing competing phase is likelier than usual.", "The gap in r²SCAN+rVV10 is typically 20 to 30% too narrow, by our tests."], "structure": {"cell": {"a": 7.675, "b": 14.605, "c": 6.799}, "sites": [["Fr", "8j", 0.1586, 0.3492, 0], ["Mg", "4a", 0, 0, 0.25], ["Se", "8j", 0.1792, 0.096, 0]], "relaxed_in": "r²SCAN+rVV10", "starting_structure": "a guess, made by putting other elements into another crystal's structure, with its cell estimated from like compounds, by learned potentials and a fit to DFT's volumes"}, "values": {"r²SCAN_gap_without_the_coupling_eV": 2.48, "r²SCAN_gap_with_the_coupling_eV": 2.48, "valence_top_at": "zone-boundary point k = (0, 1, 0)", "conduction_bottom_at": "Γ", "valence_spin_splitting_meV": 0, "valence_spin_splitting_coefficient_α_eV_Å": 0, "conduction_spin_splitting_meV": 0, "conduction_spin_splitting_coefficient_α_eV_Å": 0}, "ground_state": {"method": "r²SCAN+rVV10", "program": "dft", "energy_above_hull_meV_per_atom": 0, "magnetic_order": "none"}, "notes_on_the_results": {"notes": ["Without the coupling, neither edge is a threefold level that lies clear of the other bands, so no split-off energy is given."]}, "run_times": {"this_property": ["r²SCAN single point, 2 runs (10 atoms): 26 s (32 k-points) and 43 s (120 k-points) on 4 vCPUs (Intel Xeon).", "r²SCAN single point with band energies (10 atoms, 32 k-points, bands at 60 k-points): 14 s on 16 vCPUs (Intel Xeon).", "r²SCAN single point with band energies (10 atoms, 32 k-points, bands at 16 k-points): 34 s on 4 vCPUs (Intel Xeon).", "r²SCAN+SOC single point with band energies (10 atoms, 32 k-points, with a search for the band edges over many further k-points): 3.6 min on 16 vCPUs (Intel Xeon).", "Together these used 68 vCPU-minutes."]}}